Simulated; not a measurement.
{"formula": "KHSeO3", "space_group": "P-1", "property": "Seebeck coefficient against doping and temperature", "of": {"carriers": "holes"}, "method": {"name": "Boltzmann equation at a constant relaxation time, on r²SCAN's bands with spin–orbit coupling", "program": "The DFT code and BoltzTraP2 26.3.1", "known_error": "In our only tests with gaps over 1 eV in r²SCAN, on three oxides and TiCoSb, whose gaps reach 2.2 eV, it fell short of all 14 measured coefficients, typically by a third."}, "notes": ["BoltzTraP2 interpolated the bands from 321 k-points that symmetry leaves distinct, and misses further points near the edges by about 1 meV.", "Each mass is that of one parabolic band with as many holes and the same conductivity or Seebeck coefficient.", "The values without an axis are for grains of all orientations side by side. In so low a symmetry the axes are the conductivity's principal ones, which are found anew at each doping and temperature.", "While one sign of carrier conducts, the coefficient depends on how the relaxation time changes with energy, and not on its length. The second set of values has scattering in proportion to the density of states, which in doped crystals missed measurements by more, nearly always falling short, and sometimes had the wrong sign.", "The highest power factor is sought among the dopings of 10¹⁷ to 10²¹ per cm³ that give the coefficient the carriers' own sign, and leave the Fermi level within 0.5 eV of the gap.", "Doping only moves the Fermi level in the static crystal's bands, which is crude at 10²¹ per cm³. Phonon drag and polarons are left out, and whether the crystal can be so doped or so heated isn't calculated.", "The remaining notes are on the crystal's structure and ground state.", "The gap in r²SCAN is typically 20 to 30% too narrow, by our tests."], "structure": {"cell": {"a": 5.001, "b": 5.723, "c": 6.697, "alpha": 109.57, "beta": 107.19, "gamma": 91.27}, "sites": [["K", "2i", 0.1401, 0.3606, 0.2755], ["H", "2i", 0.2391, 0.8992, 0.4524], ["Se", "2i", 0.4439, 0.1764, 0.8251], ["O", "2i", 0.2226, 0.8471, 0.1795], ["O", "2i", 0.2625, 0.8876, 0.602], ["O", "2i", 0.3449, 0.3955, 0.7177]], "relaxed_in": "r²SCAN", "starting_structure": "a calculated one from the Materials Project"}, "values": {"net_doping_per_cm3": [1e+18, 1e+19, 1e+20, 1e+21], "seebeck_coefficient_microvolt_per_K": {"300 K": [718, 520, 322, 131], "600 K": [771, 572, 374, 174], "900 K": [791, 592, 394, 192]}, "seebeck_coefficient_with_scattering_by_density_of_states_microvolt_per_K": {"300 K": [687, 489, 293, 109], "600 K": [748, 549, 351, 152], "900 K": [776, 578, 379, 179]}, "seebeck_coefficient_by_axis_microvolt_per_K": {"best conducting": {"300 K": [723, 525, 327, 137], "600 K": [779, 580, 382, 183], "900 K": [798, 600, 401, 199]}, "second": {"300 K": [713, 514, 316, 121], "600 K": [756, 558, 359, 156], "900 K": [774, 575, 376, 172]}, "third": {"300 K": [689, 491, 294, 107], "600 K": [751, 553, 354, 158], "900 K": [780, 582, 384, 185]}}, "conductivity_over_relaxation_time_1e18_per_ohm_m_s": {"300 K": [0.0071, 0.071, 0.7, 6.5], "600 K": [0.0056, 0.056, 0.55, 5.1], "900 K": [0.0043, 0.043, 0.43, 3.9]}, "conductivity_over_relaxation_time_by_axis_1e18_per_ohm_m_s": {"best conducting": {"300 K": [0.014, 0.14, 1.3, 13], "600 K": [0.011, 0.11, 1.1, 10], "900 K": [0.009, 0.09, 0.89, 8.3]}, "second": {"300 K": [0.0067, 0.067, 0.66, 5.9], "600 K": [0.0049, 0.049, 0.48, 4.3], "900 K": [0.0035, 0.035, 0.34, 3.0]}, "third": {"300 K": [0.0011, 0.011, 0.1, 0.8], "600 K": [0.00069, 0.0069, 0.068, 0.58], "900 K": [0.00049, 0.0049, 0.049, 0.43]}}, "fermi_level_below_the_valence_band_top_eV": {"300 K": [-0.16, -0.1, -0.04, 0.04], "600 K": [-0.37, -0.25, -0.13, 0.01], "900 K": [-0.59, -0.41, -0.23, -0.04]}, "conductivity_mass_in_electron_masses": {"300 K": [4.0, 4.0, 4.0, 4.3], "600 K": [5.0, 5.1, 5.1, 5.5], "900 K": [6.5, 6.5, 6.6, 7.2]}, "seebeck_mass_in_electron_masses": {"300 K": [5.7, 5.7, 5.6, 5.0], "600 K": [4.3, 4.3, 4.2, 3.8], "900 K": [3.3, 3.3, 3.3, 3.0]}, "highest_power_factor_over_relaxation_time_1e10_W_per_m_K2_s": {"300 K": 12, "600 K": 16, "900 K": 14}, "doping_at_that_power_factor_per_cm3": {"300 K": 6e+20, "600 K": 8e+20, "900 K": 9e+20}, "seebeck_coefficient_at_that_power_factor_microvolt_per_K": {"300 K": 171, "600 K": 191, "900 K": 199}, "gap_of_these_bands_eV": 4.79}, "ground_state": {"method": "r²SCAN", "program": "dft", "energy_above_hull_meV_per_atom": 0, "magnetic_order": "none"}, "notes_on_the_results": {"notes": ["The bands have a gap of 4.79 eV, against a gap of 4.79 eV without spin–orbit coupling.", "Within 0.3 eV of their top, the valence bands have maxima at a point near k = (−0.3, 0.44, 0.12) (2 valleys). Here k is in the reciprocal axes of the conventional cell. Valleys with a barrier of under 15 meV between them count as one."]}, "run_times": {"this_property": ["r²SCAN+SOC single point with band energies, 2 runs (12 atoms, 60 k-points): 21 s (bands at 239 k-points) and 31 s (bands at 122 k-points) on 16 vCPUs.", "BoltzTraP2, band interpolation and Boltzmann transport (12 atoms, 10 bands, 321 irreducible k-points): 5 s on 4 vCPUs (AMD EPYC).", "BoltzTraP2, band interpolation and search for valleys (12 atoms, 10 bands, 321 irreducible k-points): 3 s on 4 vCPUs (AMD EPYC).", "Together these used 14 vCPU-minutes."]}}